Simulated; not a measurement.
{"formula": "RbPuCl5", "space_group": "C2/c", "property": "refractive index and optical absorption", "method": {"name": "r²SCAN+rVV10 by independent particles, moved to HSE06's gap, without excitons, local fields, phonons or spin–orbit coupling", "program": "dft", "known_error": "We have no test on magnets, and in our tests on 54 other crystals with direct gaps over 1.2 eV, it missed the refractive index measured below the gap by 3% on average."}, "notes": ["Spin–orbit coupling, which is left out, splits a partly filled f shell, and may change the gap and this spectrum markedly.", "The onsets share the error of HSE06's gap. We have no test on such magnets, and in our tests on four magnetic dioxides of actinides HSE06 missed the measured gap by 0.3 eV on average.", "The remaining notes are on the crystal's structure and ground state.", "A partly filled 5f shell has several states in r²SCAN, and a calculation can end in one that is up to 0.1 eV per atom above the lowest, with another gap and another ranking of the magnetic orders.", "r²SCAN puts the filled 5f levels of plutonium too high and the empty ones too low, so the real gap may be much wider than r²SCAN's, as it was by 1.5 to 2 eV in our tests of three dioxides.", "r²SCAN+rVV10 can choose the wrong magnetic order, or give one to a crystal that really has none."], "caution": "Some of these results are doubtful; see the notes after them.", "structure": {"cell": {"a": 11.662, "b": 7.301, "c": 10.956, "beta": 114.64}, "sites": [["Rb", "4e", 0, 0.5001, 0.25], ["Pu", "4a", 0, 0, 0], ["Cl", "4e", 0, 0.0253, 0.25], ["Cl", "8f", 0.1215, 0.3022, 0.042], ["Cl", "8f", 0.1963, 0.193, 0.6169]], "relaxed_in": "r²SCAN+rVV10", "starting_structure": "a calculated one from the Alexandria database"}, "values": {"refractive_index_at_long_wavelengths": 1.8, "electronic_permittivity": 3.25, "refractive_index_at_589_nm": 1.86, "refractive_index_at_589_nm_by_polarisation": {"at 30° from a": 1.81, "at 55° from c": 1.87, "along b": 1.91}, "birefringence_at_long_wavelengths": 0.093, "birefringence_at_589_nm": 0.097, "abbe_number": null, "onset_of_direct_absorption_at_1_per_μm_eV": 2.65, "onset_above_band_gap_eV": 0.16, "onset_of_direct_absorption_at_10_per_μm_eV": 4.01, "direct_absorption_at_589_nm_per_μm": 0, "efficiency_of_an_ideal_solar_cell_0.5_μm_thick_by_direct_absorption_percent": 8.4}, "ground_state": {"method": "r²SCAN+rVV10", "program": "dft", "energy_above_hull_meV_per_atom": 56, "magnetic_order": "ferromagnetic", "kind_of_order_is_decided_in_this_method": false}, "notes_on_the_results": {"notes": ["Every transition is moved up by 1.52 eV, which makes the least direct gap 2.49 eV, as in HSE06. That is also its band gap.", "The transition across r²SCAN+rVV10's least direct gap, at Γ, is forbidden or nearly so: its Kane energy 2|p|²/m is under 0.01 eV. No transition at that point up to 3.0 eV higher has a mean Kane energy of 1 eV.", "Some polarisation reaches 1 per μm at 2.62 eV, and at 2.96 eV all of them do, a spread of 0.35 eV. The first polarisation lies along c and the last perpendicular to the bc plane, 90° apart. In between, the strongest absorption falls back to 1.1 per μm, at 2.84 eV.", "Up to 9 eV, the mean ε₂, smoothed by 0.1 eV, has 5 peaks, of which the lowest in energy and the most prominent are 0.61 at 3.3 eV, 2.1 at 6.2 eV, 2.7 at 7.0 eV and 2.5 at 8.8 eV.", "The mean index rises by 0.0814 from 656 to 486 nm, for an Abbe number of 10.6, which doesn't count, since the crystal absorbs at or near those wavelengths.", "Sunlight (AM1.5G) offers 6.3 mA/cm² above the band gap of 2.49 eV, of which a film 500 nm thick on a mirror, with no reflection at its front, absorbs 4.2. With only the radiative loss of a perfect absorber with that gap, a film's efficiency would be 8.4%. That is as uncertain as the absorption near the edge.", "The shift exceeds the gap that it corrects, so the strength of the absorption near the edge is uncertain. Where that absorption is strong, the index is uncertain too, even at long wavelengths. In a magnet one shift for all transitions is crude, and those within an ion's own shell, which colour many such crystals, are missing. With Pu, spin–orbit coupling could lower the edge by anything from almost nothing to about 1.2 eV, and no value from this spectrum is corrected for that. If p, d or f levels of Pu form a band edge, spin–orbit coupling mixes them, which can brighten a weak or forbidden transition, though not one that parity forbids, and can shrink the spread between polarisations. r²SCAN+rVV10 misplaces the f levels of Pu, so the transitions from or to them are unreliable.", "The remaining notes are on the crystal's structure and ground state.", "The crystal's relaxation moved far from the starting structure.", "The ground state's moments on plutonium are the spins alone, without the orbital moments that spin–orbit coupling brings. The real moments on plutonium, and their order, may be quite different, or they may vanish.", "The magnetic order is undecided, since the lowest states are too close to rank with confidence.", "The gap depends on the order: in r²SCAN+rVV10 and on the same k-points, another state, with opposed spins and no net moment, has a gap that is 0.07 eV wider."]}, "run_times": {"this_property": ["HSE06 single point with band energies, 2 runs (14 atoms, 18 k-points, bands at 4 k-points, spin-polarised): 11 min each on 16 vCPUs.", "PBEsol+U single point, 2 runs (14 atoms, 9 k-points, spin-polarised): 12 to 54 s each on 4 vCPUs (Intel Xeon).", "PBEsol+U search for the lowest filling of the orbitals (14 atoms, 9 k-points, spin-polarised, light settings): 1.9 min on 4 vCPUs (Intel Xeon).", "r²SCAN+rVV10 single point with independent-particle optics, 2 runs (14 atoms, 120 k-points, spin-polarised): 4.4 min (1 k-point for the optics, 47 empty bands) and 14 min (99 empty bands, k·p interpolation between the k-points) on 16 vCPUs (Intel Xeon).", "Together these used 11 vCPU-hours."]}}